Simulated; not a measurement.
{"formula": "MgV6O5F19", "space_group": "P1", "property": "band gap", "method": {"name": "HSE06, without phonons or spin–orbit coupling", "program": "dft", "known_error": "In our tests on seven magnetic oxides of Ti or V, HSE06's gap was 0.9 to 2.2 eV wider than the measured one."}, "notes": ["Whether the gap is direct is judged in the zone of the magnetic cell, which is twice as large as the crystal's primitive cell and folds its bands.", "HSE06 can hold up moments and open a false gap in a compound that is really a metal, as many with one d electron or a mixed valence are.", "The remaining notes are on the crystal's structure and ground state.", "r²SCAN+U+rVV10 can choose the wrong magnetic order, or give one to a crystal that really has none.", "A U can give moments to a compound with one d electron that really has none, as it does the metal SrVO₃, and VO₂, whose ions really pair."], "caution": "The crystal's structure or ground state is in some doubt; see the notes after the results.", "structure": {"cell": {"a": 5.165, "b": 5.258, "c": 14.379, "alpha": 79.8, "beta": 89.64, "gamma": 88.92}, "sites": [["Mg", "1a", 0.001, 0.013, -0.004], ["V", "1a", 0.2536, 0.3902, 0.8291], ["V", "1a", 0.261, 0.9293, 0.5166], ["V", "1a", 0.2776, 0.6209, 0.2001], ["V", "1a", 0.6918, 0.8704, 0.8254], ["V", "1a", 0.728, 0.4254, 0.5172], ["V", "1a", 0.7475, 0.1524, 0.2039], ["O", "1a", 0.4389, 0.6929, 0.4946], ["O", "1a", 0.4557, 0.0879, 0.8103], ["O", "1a", 0.4614, 0.3719, 0.177], ["O", "1a", 0.5455, 0.5877, 0.8211], ["O", "1a", 0.5565, 0.1901, 0.497], ["F", "1a", 0.0373, 0.2756, 0.547], ["F", "1a", 0.0564, 0.9441, 0.2109], ["F", "1a", 0.0551, 0.6656, 0.8632], ["F", "1a", 0.1439, 0.445, 0.7159], ["F", "1a", 0.1723, 0.087, 0.4047], ["F", "1a", 0.1714, 0.7336, 0.0697], ["F", "1a", 0.2899, 0.2558, 0.9574], ["F", "1a", 0.3168, 0.6057, 0.3223], ["F", "1a", 0.3361, 0.932, 0.6345], ["F", "1a", 0.5601, 0.8683, 0.1742], ["F", "1a", 0.6563, 0.4422, 0.6347], ["F", "1a", 0.6875, 0.0635, 0.3218], ["F", "1a", 0.7019, 0.8286, 0.9569], ["F", "1a", 0.8299, 0.221, 0.0738], ["F", "1a", 0.8276, 0.5696, 0.4054], ["F", "1a", 0.848, 0.9345, 0.7177], ["F", "1a", 0.944, 0.1606, 0.8597], ["F", "1a", 0.9513, 0.4373, 0.2204], ["F", "1a", 0.9566, 0.7817, 0.543]], "relaxed_in": "r²SCAN+U+rVV10 (U = 1 eV on V)", "starting_structure": "a calculated one from the Materials Project"}, "values": {"band_gap_eV": 2.23, "gap_type": "direct", "least_direct_gap_eV": 2.23, "sizes_of_the_largest_moments_within_atomic_spheres_μB": {"V": 0.77}}, "ground_state": {"method": "r²SCAN+U+rVV10", "program": "dft", "energy_above_hull_meV_per_atom": 49, "band_gap_eV": 0.62, "magnetic_order": "antiferromagnetic"}, "notes_on_the_results": {"notes": ["The remaining notes are on the crystal's structure and ground state.", "Another structure of this formula, one from the Materials Project in space group P1 too but with its atoms arranged differently, lies 10 meV per atom below the crystal."]}, "run_times": {"this_property": ["HSE06 single point with band energies (62 atoms, 8 k-points, bands at 4 k-points, spin-polarised): 2.7 min on 32 vCPUs (AMD EPYC)."]}}